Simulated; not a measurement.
{"formula": "KFe3(SO4)2(OH)6", "space_group": "R-3m", "property": "orbital make-up of the electronic states", "method": {"name": "r²SCAN+U (U = 2.5 eV on Fe), with Löwdin's projections of the states", "program": "our DFT code", "known_error": "In our tests on eleven compounds of Cr to Ni, VASP's U, which acts on other orbitals than our DFT code's, gave the d states 1 to 9 points more of the valence edge, in one made the lowest empty state another band's, and moved the d states' centre up by up to 0.4 eV and the anion's p down by up to 0.6 in the five where those were compared, while another choice of orbitals often changes a share by 10 to 60% of itself."}, "notes": ["Our DFT code projects the states on free atoms' orbitals, made orthogonal by Löwdin's method, and our own script averages over energy, so counts and shares are approximate.", "A shell's centre is the mean energy of the middle 80% of its filled states, over all its element's atoms, and its marks are the means around their 10% and 90% points. Its count includes its share of the bonds, so a formally empty shell has one too.", "What a shell has below the lowest energy that is counted, as in the 2s bands of N, O and F, is left out, so its count can be short.", "Energies are from the valence-band top, and states are counted down to −12 eV, or −17 for K 3p. A shell may have gaps between its marks, so its centre is a mean and needn't be a level. Weight in a distant band can pull a mark far out, and the centre too.", "The U lowers the filled states of the shell that it acts on and raises the empty ones, so these figures depend on its size.", "The shares of the highest filled and the lowest empty state are means over any states that are degenerate with them. Those within 0.3 eV can differ, since a flatter band nearby can outweigh that state.", "The rest of the states lies in shells that aren't named, such as most elements' outer s, or in no orbital, as between the atoms. Most metals' empty p shells aren't projected on, so their neighbours' counts and shares take in part of that weight.", "The remaining notes are on the crystal's structure and ground state.", "In our tests on oxides, the gap in r²SCAN with a U missed measured ones by 0.5 eV on average, and was about as often too wide as too narrow.", "r²SCAN+U can choose the wrong magnetic order, or give one to a crystal that really has none."], "caution": "The crystal's structure or ground state is in some doubt; see the notes after the results.", "values": {"filled_shells": {"K 3p": {"electrons_per_atom": 6.0, "centre_eV": -11.18, "lower_mark_eV": -11.2, "upper_mark_eV": -11.0}, "Fe 3d": {"electrons_per_atom": 5.6, "centre_eV": -6.1, "lower_mark_eV": -7.8, "upper_mark_eV": -2.2}, "H 1s": {"electrons_per_atom": 0.3, "centre_eV": -6.3, "lower_mark_eV": -7.8, "upper_mark_eV": -4.5}, "S 3p": {"electrons_per_atom": 1.2, "centre_eV": -6.9, "lower_mark_eV": -8.0, "upper_mark_eV": -4.0}, "O 2p": {"electrons_per_atom": 5.0, "centre_eV": -3.57, "lower_mark_eV": -7.4, "upper_mark_eV": -1.2}}, "shares_within_0.3_eV_of_the_valence_band_top_percent": {"O 2p": 74, "Fe 3d": 22, "the rest": 4}, "shares_within_0.3_eV_of_the_conduction_band_bottom_percent": {"Fe 3d": 92, "O 2p": 6, "the rest": 1}, "shares_of_the_highest_filled_state_percent": {"O 2p": 77, "Fe 3d": 20, "the rest": 3}, "shares_of_the_lowest_empty_state_percent": {"Fe 3d": 94, "O 2p": 3, "H 1s": 1, "the rest": 1}, "other_spins_edge_below_the_valence_band_top_eV": 0.47, "other_spins_edge_above_the_conduction_band_bottom_eV": 0.2, "top_and_bottom_have_opposite_spins": true}, "structure": {"cell": {"a": 7.335, "c": 17.155}, "sites": [["K", "3a", 0, 0, 0], ["Fe", "9d", 0.5, 0, 0.5], ["H", "18h", 0.1366, 0.8634, 0.5552], ["S", "6c", 0, 0, 0.3092], ["O", "6c", 0, 0, 0.3947], ["O", "18h", 0.1103, 0.8897, 0.7199], ["O", "18h", 0.1273, 0.8727, 0.1356]], "relaxed_in": "r²SCAN+U (U = 2.5 eV on Fe)", "starting_structure": "a calculated one from the Materials Project"}, "ground_state": {"method": "r²SCAN+U", "program": "our DFT code", "energy_above_hull_meV_per_atom": 0, "magnetic_order": "ferrimagnetic", "kind_of_order_is_decided_in_this_method": false}, "notes_on_the_results": {"notes": ["The highest energy at which K 3p holds most of the states is −11.13 eV, and the next band begins 0.80 eV above that.", "The remaining notes are on the crystal's structure and ground state.", "Learned potentials relaxed some other structures of this formula and put them higher, and DFT didn't calculate them, so one may still be lower.", "The magnetic order is undecided, since the lowest states are too close to rank with confidence.", "The gap depends on the order: in r²SCAN+U and on the same k-points, another state, with opposed spins and no net moment, has a gap that is 0.34 eV wider.", "A non-collinear magnetic order, of which none was calculated, is likely to be lower.", "In its magnetic order, a distortion shifts atoms by up to 0.01 Å, which is averaged out in the structure that is given."]}, "run_times": {"this_property": ["Our DFT code, r²SCAN+U single point with density of states (26 atoms, 5×5×5 k-mesh, 10×10×10 k-mesh for the density of states, spin-polarised): 2.8 min on 16 vCPUs (AMD EPYC)."]}}